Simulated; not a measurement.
{"formula": "NaAuF4", "space_group": "I4/mcm", "property": "phonon spectrum", "method": {"name": "harmonic phonons by finite displacements in r²SCAN", "program": "The DFT code for the forces and phonopy 4.13 for the interpolation, with our own scripts for the force constants and sums", "known_error": "In our tests of r²SCAN on insulators without moments, the highest optical frequency at Γ, without any longitudinal shift, was typically 1.3% from the measured one (91 crystals) and the entropy at 298 K 1.2% (62), with nine in ten within about 6 and 4%, but one soft polar mode was 30% too low."}, "notes": ["The force constants are from frozen waves at 4 distinct wavevectors, on a superlattice that is at least 11 Å across.", "The LO–TO splitting is from Born charges and ε∞ found by perturbation theory with r²SCAN.", "The optical frequencies at Γ are without the shift of the longitudinal modes.", "The sums over the modes are given whether or not the crystal survives to each temperature, and leave out anharmonicity and thermal expansion.", "An instability between the calculated wavevectors could be missed, as could a weak one to a uniform strain.", "The Debye temperature is that of a Debye spectrum with the same mean frequency, and can lie far from the usual one, which rests on the sound waves.", "The dispersion's lines are in the reciprocal axes of the conventional cell, and run from Γ up to the wave that doubles the primitive cell. A point with * is interpolated, which is least sure for the lowest branches, and can make a real mode imaginary. At ζ = 0 the longitudinal modes have their shift for that direction.", "Wavevectors q are in the reciprocal axes of the conventional cell.", "The values leave out spin–orbit coupling.", "The remaining notes are on the crystal's structure and ground state.", "In our tests on compounds of Rh, Ir, Pd, Pt or Au with oxygen or a halogen, the gap in r²SCAN was typically 30 to 50% narrower than HSE06's, which may itself be too wide."], "caution": "The crystal's structure or ground state is in some doubt; see the notes after the results.", "values": {"has_imaginary_modes": false, "highest_frequency_cm-1": 631, "optical_frequencies_at_gamma_cm-1": [59, 93, 93, 113, 115, 115, 147, 147, 149, 151, 151, 169, 174, 174, 191, 212, 220, 233, 243, 248, 248, 268, 269, 269, 271, 550, 550, 569, 569, 569, 572, 576, 580], "highest_longitudinal_frequency_at_gamma_cm-1": 626, "frequencies_at_zone_boundary_cm-1": {"q = (0, 0, 1)": [48, 48, 74, 75, 75, 77, 90, 90, 106, 134, 134, 147, 172, 172, 182, 188, 188, 203, 216, 242, 246, 254, 254, 254, 258, 259, 261, 261, 535, 535, 566, 572, 582, 594, 594, 631], "q = (1/2, 1/2, 0)": [51, 52, 60, 70, 80, 91, 100, 102, 121, 131, 149, 156, 163, 164, 165, 177, 187, 189, 226, 235, 247, 249, 250, 252, 259, 266, 266, 268, 535, 553, 570, 570, 571, 577, 597, 601], "q = (1/2, 0, 1/2)": [54, 54, 63, 63, 78, 78, 117, 117, 129, 129, 145, 145, 158, 158, 166, 166, 186, 186, 220, 220, 244, 244, 260, 260, 263, 263, 272, 272, 542, 542, 566, 566, 578, 578, 606, 606]}, "dispersion_cm-1": {"(ζ, 0, 0)": {"ζ = 0": [0, 0, 0, 59, 93, 96, 113, 115, 115, 147, 149, 151, 151, 166, 169, 174, 174, 191, 212, 220, 233, 243, 248, 261, 268, 269, 271, 289, 550, 550, 569, 569, 572, 576, 580, 608], "ζ = 1/2*": [52, 54, 63, 71, 71, 77, 111, 114, 131, 138, 139, 139, 157, 167, 169, 174, 175, 183, 212, 237, 239, 249, 252, 257, 263, 267, 271, 275, 540, 540, 560, 571, 583, 596, 597, 597], "ζ = 1": [48, 48, 74, 75, 75, 77, 90, 90, 106, 134, 134, 147, 172, 172, 182, 188, 188, 203, 216, 242, 246, 254, 254, 254, 258, 259, 261, 261, 535, 535, 566, 572, 582, 594, 594, 631]}, "(ζ, ζ, 0)": {"ζ = 0": [0, 0, 0, 59, 93, 96, 113, 115, 115, 147, 149, 151, 151, 166, 169, 174, 174, 191, 212, 220, 233, 243, 248, 261, 268, 269, 271, 289, 550, 550, 569, 569, 572, 576, 580, 608], "ζ = 1/4*": [31, 37, 62, 63, 79, 85, 112, 116, 118, 146, 148, 148, 157, 160, 166, 174, 178, 181, 220, 227, 237, 248, 249, 259, 265, 270, 270, 279, 538, 551, 571, 571, 572, 577, 588, 606], "ζ = 1/2": [51, 52, 60, 70, 80, 91, 100, 102, 121, 131, 149, 156, 163, 164, 165, 177, 187, 189, 226, 235, 247, 249, 250, 252, 259, 266, 266, 268, 535, 553, 570, 570, 571, 577, 597, 601]}, "(0, 0, ζ)": {"ζ = 0": [0, 0, 0, 59, 93, 93, 113, 115, 115, 147, 147, 149, 151, 151, 174, 174, 191, 212, 212, 220, 233, 248, 248, 253, 268, 269, 269, 271, 550, 550, 569, 569, 569, 572, 580, 626], "ζ = 1/2*": [31, 31, 53, 67, 91, 91, 97, 97, 110, 136, 136, 148, 173, 173, 175, 175, 196, 197, 214, 228, 241, 251, 251, 256, 264, 265, 265, 265, 539, 539, 570, 570, 582, 585, 585, 628], "ζ = 1": [48, 48, 74, 75, 75, 77, 90, 90, 106, 134, 134, 147, 172, 172, 182, 188, 188, 203, 216, 242, 246, 254, 254, 254, 258, 259, 261, 261, 535, 535, 566, 572, 582, 594, 594, 631]}}, "density_of_states": {"bin_width_cm-1": 40, "percent_of_modes": [1, 12, 11, 12, 14, 8, 20, 0, 0, 0, 0, 0, 0, 6, 14, 3]}, "mean_frequency_cm-1": 258, "mean_frequency_by_element_cm-1": {"Na": 163, "Au": 147, "F": 309}, "debye_temperature_of_the_mean_frequency_K": 495, "widest_gap_cm-1": 246, "branch_groups": [{"branches": 28, "range_cm-1": [0, 289], "kinetic_energy_percent": {"F": 60, "Na": 21, "Au": 19}}, {"branches": 2, "range_cm-1": [535, 553], "kinetic_energy_percent": {"F": 99}}, {"branches": 6, "range_cm-1": [560, 631], "kinetic_energy_percent": {"F": 89, "Au": 11}}], "zero_point_energy_meV_per_atom": 48.0, "vibrational_free_energy_meV_per_atom": {"50 K": 47, "100 K": 44, "200 K": 29, "298 K": 4, "600 K": -110, "1000 K": -320}, "vibrational_entropy_J_per_K_mol_atoms": {"50 K": 3.1, "100 K": 9.2, "200 K": 20.0, "298 K": 27.9, "600 K": 43.9, "1000 K": 56.2}, "isochoric_heat_capacity_J_per_K_mol_atoms": {"50 K": 5.7, "100 K": 12.2, "200 K": 18.5, "298 K": 21.2, "600 K": 23.8, "1000 K": 24.5}, "isochoric_specific_heat_at_298_K_J_per_g_K": 0.431, "mean_on_site_force_constant_N_per_m": {"Na": 38, "Au": 578, "F": 145}, "rms_displacement_along_one_axis_at_298_K_Å": {"Na": 0.132, "Au": 0.098, "F": 0.13}, "rms_displacement_along_one_axis_at_0_K_Å": {"Na": 0.07, "Au": 0.034, "F": 0.067}, "rms_displacement_by_axis_at_298_K_Å": {"Na": {"c": 0.129, "perpendicular to c": 0.133}, "Au": {"c": 0.1, "perpendicular to c": 0.096}, "F": {"c": 0.127, "perpendicular to c": 0.132}}}, "structure": {"cell": {"a": 5.614, "c": 10.438}, "sites": [["Na", "4a", 0, 0, 0.25], ["Au", "4d", 0, 0.5, 0], ["F", "16l", 0.1736, 0.6736, 0.1305]], "relaxed_in": "r²SCAN", "starting_structure": "a measured one from the Crystallography Open Database"}, "ground_state": {"method": "r²SCAN", "program": "dft", "energy_above_hull_meV_per_atom": 0, "magnetic_order": "none"}, "notes_on_the_results": {"notes": ["The zone's boundary is listed only where a wave doubles the cell. The softest mode there has 76% of its kinetic energy on Au and 24% on F, and moves the atoms mostly perpendicular to c. Au moves furthest.", "The remaining notes are on the crystal's structure and ground state.", "Learned potentials relaxed some other structures of this formula and put them higher, and DFT didn't calculate them, so one may still be lower."]}, "run_times": {"this_property": ["r²SCAN single point, 9 runs (12 atoms, 128 k-points): 10 to 28 s each on 4 vCPUs (AMD EPYC), summing to 3.1 min.", "r²SCAN single point, 19 runs (24 atoms, 64 k-points): 15 to 18 s each on 16 vCPUs (AMD EPYC), summing to 5.1 min.", "r²SCAN DFPT permittivity and Born charges with their ground state (12 atoms, 5×5×5 k-mesh, further k-points of its own for the field's response): 11 s on 16 vCPUs (AMD EPYC).", "phonopy, phonon spectrum and thermal properties from given force constants (12 atoms): 4 s on 4 vCPUs (AMD EPYC).", "phonopy, phonon density of states from given force constants (12 atoms): 3 s on 4 vCPUs (AMD EPYC).", "phonopy, phonon dispersion from given force constants (12 atoms): 1 s on 4 vCPUs (AMD EPYC).", "Together these used 98 vCPU-minutes."]}}